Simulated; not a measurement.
{"formula": "Fe3Pt2", "space_group": "Fdd2", "property": "magnetocrystalline anisotropy and orbital moments", "method": {"name": "r²SCAN with spin–orbit coupling, in the projected form, by second variation, summed by tetrahedra, without the spins' canting", "program": "dft", "known_error": "On 20 ferromagnetic metals in our tests, given their measured structures and orders, it had the measured easy direction for 16 and the anisotropy constant within a factor of two for 10, but another order can reverse its sign. r²SCAN has no unique form for spins that can tilt. On 60 random magnets with small cells, in the DFT code but with smearing, older PAW data and coarser k-meshes, the spin–orbit part in its multicollinear form, which we trust less, differed from the projected form's by a median of 21%, and had the other sign for 6."}, "notes": ["The anisotropy is for 0 K, and includes the dipolar energy. We haven't tested the orbital moments against measurements.", "An element's sites are numbered as they come in the structure.", "The remaining notes are on the crystal's structure and ground state.", "r²SCAN puts the magnetic metals Cr, Fe and Co too low in energy beside many of their compounds, so one that has been made can seem unstable, most of all where that element is among its competing phases.", "r²SCAN can give a metal moments that are too large, or that the real one lacks, and can choose the wrong order."], "caution": "Some of these results are doubtful; see the notes after them.", "structure": {"cell": {"a": 8.852, "b": 12.871, "c": 4.84}, "sites": [["Fe", "8a", 0, 0, 0], ["Fe", "16b", 0.0277, 0.1007, 0.4605], ["Pt", "16b", 0.0247, 0.1979, 0.9432]], "relaxed_in": "r²SCAN", "starting_structure": "a calculated one from the Alexandria database"}, "values": {"anisotropy_constant_MJ_per_m3": 0.25, "anisotropy_energy_meV_per_magnetic_atom": 0.035, "easy_axis": "a", "hard_axis": "c", "direction_is_clear_of_the_k_point_error": false, "spin_magnetisation_T": 1.71, "orbital_moments_μB": {"spins along a": {"Fe1": 0.087, "Fe2": 0.074, "Pt": 0.106}, "spins along b": {"Fe1": 0.065, "Fe2": 0.064, "Pt": 0.099}}}, "ground_state": {"method": "r²SCAN", "program": "dft", "energy_above_hull_meV_per_atom": 108, "magnetic_order": "ferromagnetic"}, "notes_on_the_results": {"notes": ["Spin–orbit coupling is added to the collinear state by second variation. In r²SCAN the spin moments within atomic spheres are Fe1 3.26, Fe2 3.17, Pt 0.44 μB. The magnetic atoms are taken to be those of Fe1 and Fe2.", "The easiest direction comes out as a. Spins along b cost 0.0354 meV per magnetic atom more, and along c, the hardest, 0.0470. The barrier between the first two is K = 0.247 MJ/m³, to within about 0.128 from the k-points and how they are summed. K is too near its error, so which direction is easier isn't settled.", "In meV per magnetic atom, the energy along b less that along a is made of +0.044 from spin–orbit coupling in second variation with smearing, −0.005 from removing the smearing and −0.004 from the dipolar fields between the atoms (without a sample's shape). Half the change in each element's spin–orbit energy is Fe +0.156, Pt −0.102. That splits what two elements cause together equally between them, and would add up to the first part if second order were exact.", "Orbital moments are means over a site's atoms, projected on orthogonalised (Löwdin) atomic orbitals, in second variation, and positive where parallel to the atom's spin.", "The anisotropy field 2|K|/M would be 0.362 T and the hardness 0.33, but no field, magnetic hardness or energy product is given as a value, since K's sign isn't settled.", "The elements' parts nearly cancel, so second variation may be far off a self-consistent result.", "The dipolar part is summed over the spin density of the run without spin–orbit coupling. It leaves out each atom's field on itself, taking an atom to be all the points that lie nearest to it. With touching spheres as the atoms, it would be −0.0035 meV per magnetic atom, in place of −0.0036.", "In its projected form, r²SCAN sees the spin density only along the direction that is being tested, so a tilt of the spins away from that direction has no exchange field. Symmetry lets the spins cant when they lie along some of these directions. The projected form leaves out the energy of that canting, which can exceed the whole anisotropy, and reverse its sign.", "By the DFT code's own check, second variation's spin–orbit part may be off even in sign, through terms of higher order in the coupling or too coarse a k-mesh.", "The finest k-mesh has 8,748 points. The directions' energies are summed on it by tetrahedra, which have no smearing but converge more slowly with the k-mesh. The density, the spin and orbital moments and the elements' shares have a Gaussian smearing of 0.1 eV. The PAW data and the cutoff, of 627 eV, are the defaults of the DFT code.", "The remaining notes are on the crystal's structure and ground state.", "The search of magnetic orders also led to another form, with space group Cc and 13.74 Å³ per atom, which is 11 meV per atom lower.", "Another structure of this formula, one built by analogy with a form of Fe₃Ni₂, in space group P4/mmm, lies 91 meV per atom below the crystal."]}, "run_times": {"this_property": ["r²SCAN single point (10 atoms, 324 k-points, spin-polarised): 41 s on 8 vCPUs (Intel Xeon).", "NumPy and SciPy, dipolar sum over the spin density: 6 s on 8 vCPUs (Intel Xeon).", "r²SCAN single point with force-theorem magnetic anisotropy, continued from the converged state, 2 runs (10 atoms, 324 k-points, spin-polarised): 6.6 min (2,592-point k-mesh for the non-self-consistent bands) and 15 min (8,748-point k-mesh for the non-self-consistent bands) on 8 vCPUs (Intel Xeon).", "Together these used 2.9 vCPU-hours."]}}